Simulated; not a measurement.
{"formula": "CdGeAs2", "space_group": "I-42d", "property": "the elastic constants, and the bulk, shear and Young's moduli", "method": {"name": "small strains, starting from the crystal as relaxed in LAK", "program": "VASP 6.6.1", "run_in": "LAK", "as_run": ["VASP strained the relaxed crystal, in LAK."], "in_general": "The cell is strained slightly along each independent direction, its atoms are relaxed, and the elastic constants are read from the stresses, in the ground state's own method and magnetic order. The moduli are Hill's means for a dense polycrystal at 0 K. They say how a perfect crystal gives at first, and nothing of when it yields or breaks. Our DFT code, VASP or ABINIT gives the forces and stresses, and our own scripts fit the constants to them. Outside our DFT code they also relax the atoms, and they correct VASP's stress for its cutoff."}, "notes": ["VASP strained the relaxed crystal, in LAK."], "values": {"bulk_modulus_in_GPa": 55, "shear_modulus_in_GPa": 28, "Young's_modulus_in_GPa": 72}, "structure": {"cell": {"a": 6.095, "c": 11.526}, "sites": [["Cd", "4a", 0, 0, 0], ["Ge", "4b", 0, 0, 0.5], ["As", "8d", 0.28, 0.25, 0.125]], "relaxed_in": "LAK", "starting_structure": "a calculated one from the Materials Project"}, "notes_on_the_results": {"notes": ["Elastic constants in GPa (atoms relaxed under strains of about 1%, x along a and y in the plane of a and b): C₁₁ = 81.5, C₁₂ = 42.8, C₁₃ = 42.8, C₃₃ = 73.0, C₄₄ = 39.6, C₆₆ = 35.7.", "A polycrystal, by Hill's mean: bulk modulus 54.7 GPa, shear modulus 28.2 GPa, Young's modulus 72.2 GPa, Poisson's ratio 0.28."]}, "run_times": {"this_calculation": ["The learned potential PET-OMat, finite-difference Hessian to precondition DFT's relaxation, 4 runs (8 atoms): 12 to 14 s each on 4 vCPUs (AMD EPYC), summing to 51 s.", "VASP, LAK relaxation in a fixed cell for the elastic constants, 4 runs (8 atoms, 11×11×11 k-mesh): from 8.6 min (3 steps) to 36 min (6 steps) on 32 vCPUs, summing to 82 min.", "Together these used 44 vCPU-hours."]}}